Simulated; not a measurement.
{"formula": "Sc5Pb3", "space_group": "P6_3/mcm", "property": "a structure, formation energy and energy above competing phases from up to four learned potentials", "method": {"name": "a look by learned potentials, starting from the crystal as relaxed in r²SCAN", "program": "UPET 0.3.1; MACE 0.3.16; ASE 3.30", "run_in": "the learned potential PET-OMATPES", "as_run": ["Learned potentials relaxed the crystal again, with its symmetry kept, so the structure and all values here come from their relaxations and not from DFT's. They give no moments and no gap. This is PET-OMATPES's structure."], "in_general": "Up to four learned potentials, and not DFT, relax the crystal, its elements and its likeliest competing phases: PET-MAD 1.6 and PET-OMATPES, which learned r²SCAN, and PET-OMat and MACE-MPA-0, which learned PBE. The first that suits it gives the values. None has dispersion or tells magnetic orders apart. For nine in ten dense, nonmagnetic crystals, volume was within 1% of r²SCAN's, and energy above competing phases within 25 meV per atom. ASE relaxes each structure, and our own scripts compare their energies. A gas is taken as a solid, with a fixed correction to r²SCAN's gas in the potentials that learned that functional."}, "notes": ["potential | learned from | space group | volume (Å³ per atom) | formation energy (eV per atom) | height above the lowest mixture (meV per atom)", "Fixed settings of the potentials' relaxations of a crystal and its competing phases, unless a run says otherwise: BFGS moves the atoms and the cell together, in steps of up to 0.15 Å, until the forces are under 0.003 eV/Å or ten energies in a row lie within 0.04 meV per atom. It stops after 300 steps, or fewer in a cell of over 20 atoms, and has then settled only if its energy moved by under 2 meV per atom in the last fifth of those steps."], "caution": "Some of these results are doubtful; see the notes after them.", "values": {"volume_in_a_learned_potential_at_its_own_relaxed_structure_in_Å³_per_atom": 24.36, "formation_energy_in_a_learned_potential_at_its_own_relaxed_structures_in_eV_per_atom": -0.598, "energy_above_competing_phases_in_a_learned_potential_at_its_own_relaxed_structures_in_meV_per_atom": -68}, "structure": {"cell": {"a": 8.509, "c": 6.188}, "sites": [["Sc", "4d", "1/3", "2/3", 0], ["Sc", "6g", 0.2361, 0, 0.25], ["Pb", "6g", 0.6072, 0, 0.25]], "relaxed_in": "r²SCAN", "starting_structure": "a measured one from the Crystallography Open Database"}, "notes_on_the_results": {"notes": ["Learned potentials relaxed the crystal again, with its symmetry kept, so the structure and all values here come from their relaxations and not from DFT's. They give no moments and no gap. This is PET-OMATPES's structure.", "Relaxed Sc₅Pb₃: space group P6_3/mcm, 16 atoms in the primitive cell, 24.36 Å³ per atom, 7.21 g/cm³", "{\"group\": \"P6_3/mcm\", \"cell\": {\"a\": 8.518, \"c\": 6.203}, \"sites\": [[\"Sc\", \"4d\", \"1/3\", \"2/3\", 0], [\"Sc\", \"6g\", 0.2353, 0, 0.25], [\"Pb\", \"6g\", 0.607, 0, 0.25]]}", "Neighbours: Sc1 has 6 Pb at 3.05 Å and 8 Sc (2 at 3.10 and 6 at 3.68 Å). Sc2 has 5 Pb (2 at 2.92, 1 at 3.17 and 2 at 3.38 Å) and 10 Sc (2 at 3.47, 4 at 3.68 and 4 at 3.69 Å). Pb has 9 Sc at 2.92 to 3.38 Å and 2 Pb at 3.60 Å.", "PET-OMATPES | r²SCAN | P6_3/mcm | 24.36 | −0.598 | −68", "PET-OMat | PBE | P6_3/mcm | 24.62 | −0.472 | −70", "MACE-MPA-0 | PBE | P6_3/mcm | 24.77 | −0.465 | −76", "Each potential's energies are on its own scale. It relaxed the elements too, and the listed phases that were likeliest to compete: 7 compounds of other formulas. In PET-OMATPES the energy above these competing phases is −68 meV per atom, which is the height above the mixture.", "PET-MAD is left out, since it learned from calculations without spin. Given the above, the following numbers count as no result, and can be far off. PET-MAD gave a volume of 24.32 Å³ per atom, a formation energy of −0.615 eV per atom and a height of −67 meV per atom above the lowest mixture.", "In each potential, the lowest mixture is 56% Sc₂Pb (from Alexandria, space group Pnma) and 44% Sc₄Pb₃ (structure by analogy, space group I-43d), by atoms.", "Relaxing the crystal took 10 steps in PET-OMATPES (from PET-MAD's result), 10 steps in PET-OMat and 11 steps in MACE-MPA-0."]}, "run_times": {"this_calculation": ["The learned potentials MACE-MPA-0, PET-MAD, PET-OMat and PET-OMATPES, relaxation in each, 12 runs: from 16 s (4 atoms) to 48 s (36 atoms) on 4 vCPUs (AMD EPYC), summing to 5.5 min."]}}